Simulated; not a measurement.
{"formula": "TiCoAl", "space_group": "P-62m", "property": "magnetic ground state among collinear orders", "method": {"name": "r²SCAN", "program": "dft", "known_error": "On metals of V to Ni other than oxides and halides in our tests, it told rightly whether a magnet has a net moment or is an antiferromagnet in 82 of 96, made strong magnets' net moments 14% too large on average, and gave moments to 13 of 22 that have no magnetic order. Its competing phases and elements may have used any of our builds. Put on one zero, their energies agreed within 0.13 meV per atom in nine of ten, but about one magnetic run in fifty ended in another state."}, "notes": ["The moments are spins alone, and a site's is that within a sphere whose radius is about 0.4 of its atom's shortest bond.", "A label such as Co1 counts that element's sites, in the structure's order.", "Moments that are too large can reverse the polarisation's sign, as they do in iron.", "r²SCAN puts the magnetic metals Cr, Fe and Co too low in energy beside many of their compounds, so one that has been made can seem unstable, most of all where that element is among its competing phases.", "In our tests r²SCAN made most magnetic metals' net moments too large, a few by over half. A weak moment can be several times too large, and even a large one may not be real."], "caution": "Some of these results are doubtful; see the notes after them.", "structure": {"cell": {"a": 6.904, "c": 2.978}, "sites": [["Ti", "3f", 0.3944, 0, 0], ["Co", "1a", 0, 0, 0], ["Co", "2d", "1/3", "2/3", 0.5], ["Al", "3g", 0.7298, 0, 0.5]], "relaxed_in": "r²SCAN", "starting_structure": "a calculated one from the Open Quantum Materials Database"}, "values": {"magnetic_order": "ferrimagnetic", "kind_of_order_is_decided_in_this_method": false, "net_moment_μB_per_formula_unit": 0.15, "magnetisation_T": 0.043, "site_moments_μB": {"Co1": 0.64, "Co2": [0.88, -0.93]}, "spin_polarisation_at_fermi_level_percent": -1, "list_of_orders": [{"order": "the ground state's order (spins opposed in none of the Co2–Co2 pairs at 2.96 Å, all at 3.99 Å and half of the Co1–Co2 pairs at 4.25 Å)", "energy_meV_per_magnetic_atom": -10.6}, {"order": "spins opposed in none of the Co2–Co2 pairs at 2.96 Å, 2/3 at 3.99 Å and 2/3 of the Co1–Co2 pairs at 4.25 Å", "energy_meV_per_magnetic_atom": -6.2}, {"order": "spins opposed in none of the Co2–Co2 pairs at 2.96 Å, 2/3 at 3.99 Å and 1/3 of the Co1–Co2 pairs at 4.25 Å", "energy_meV_per_magnetic_atom": -3.9}, {"order": "spins opposed in none of the Co2–Co2 pairs at 2.96 Å, none at 3.99 Å and all of the Co1–Co2 pairs at 4.25 Å (0.6 μB on Co)", "energy_meV_per_magnetic_atom": 0}]}, "ground_state": {"method": "r²SCAN", "program": "dft", "energy_above_hull_meV_per_atom": 87}, "notes_on_the_results": {"notes": ["By their coarse meshes of k-points, the list's energies can be several meV off.", "The polarisation is averaged over about 0.1 eV, and is negative since it favours the minority spin.", "The magnetic order is undecided, since most of the net moment is that of Co spins, alone or in chains or layers, on which the other spins' couplings largely cancel, and no order was obtained that differs only in that these alternate. The values are for the one that ends lowest. Spins are parallel out to 2.98 Å, and opposed in all of the Co2–Co2 pairs at 3.99 Å and in half of the Co1–Co2 pairs at 4.25 Å.", "This is the lowest state found from ten collinear starts. The list's distances and energies, per Co, are from rougher runs with fewer k-points, on the structure relaxed from parallel spins. With the two compared states relaxed and with the full k-points, this state lies 10.7 meV per Co below the state that parallel spins led to. Some spins of a parallel start turned over by themselves, so there is no relaxed parallel state to compare with. The list leaves out further states, from +22 up."]}}